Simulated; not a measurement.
{"formula": "IrAlSi", "space_group": "Amm2", "property": "orbital make-up of the electronic states", "method": {"name": "r²SCAN, with Löwdin's projections of the states", "program": "our DFT code", "known_error": "In our tests on 61 crystals, our DFT code and VASP agreed within 0.05 eV on a centre and 1 point on a share nine times in ten, but another choice of orbitals often changes a share by 10 to 60% of itself, and typically moves a centre by 0.1 eV, or by 0.3 for an early metal's d and 0.7 for a metal's p."}, "notes": ["Our DFT code projects the states on free atoms' orbitals, made orthogonal by Löwdin's method, and our own script averages over energy, so counts and shares are approximate.", "A shell's centre is the mean energy of the middle 80% of its filled states, over all its element's atoms, and its marks are the means around their 10% and 90% points. Its count includes its share of the bonds, so a formally empty shell has one too.", "Energies are from the Fermi level, and states are counted down to −12 eV, or −17 for Al 3p and Si 3p. A shell may have gaps between its marks, so its centre is a mean and needn't be a level. Weight in a distant band can pull a mark far out, and the centre too.", "Densities of states are of both spins, and are converged to about 5%, except beside narrow peaks and in dips. Those at the Fermi level are averaged over about 0.1 eV, so beside a steep edge they take in its tail.", "The rest of the states lies in shells that aren't named, such as most elements' outer s, or in no orbital, as between the atoms. Most metals' empty p shells aren't projected on, so their neighbours' counts and shares take in part of that weight.", "These states are calculated without spin–orbit coupling, which would split Ir 5d."], "values": {"filled_shells": {"Ir 5d": {"electrons_per_atom": 8.1, "centre_eV": -3.84, "lower_mark_eV": -6.5, "upper_mark_eV": -1.6}, "Al 3p": {"electrons_per_atom": 2.0, "centre_eV": -5.03, "lower_mark_eV": -10.5, "upper_mark_eV": -1.2}, "Si 3p": {"electrons_per_atom": 2.8, "centre_eV": -4.62, "lower_mark_eV": -8.5, "upper_mark_eV": -0.9}}, "states_at_the_fermi_level_per_eV_per_atom": 0.26, "mean_states_per_eV_per_atom_in_ranges_from_the_fermi_level": {"−1.5 to 0 eV": 0.39, "−0.3 to 0 eV": 0.3, "0 to 0.3 eV": 0.26, "0 to 1.5 eV": 0.26}, "shares_at_the_fermi_level_percent": {"Ir 5d": 32, "Si 3p": 28, "Al 3p": 20, "the rest": 20}, "states_at_the_fermi_level_per_eV_per_atom_of_its_element": {"Ir 5d": 0.25, "Al 3p": 0.16, "Si 3p": 0.21}}, "structure": {"cell": {"a": 3.504, "b": 10.782, "c": 6.904}, "sites": [["Ir", "2a", 0, 0, 0], ["Ir", "4e", 0.5, 0.1485, 0.4969], ["Al", "2a", 0, 0, 0.3626], ["Al", "4d", 0, 0.1997, 0.8107], ["Si", "2b", 0.5, 0, 0.7563], ["Si", "4e", 0.5, 0.1431, 0.1303]], "relaxed_in": "r²SCAN", "starting_structure": "a calculated one from the Alexandria database"}, "ground_state": {"method": "r²SCAN", "program": "our DFT code", "energy_above_hull_meV_per_atom": 79, "magnetic_order": "none"}, "notes_on_the_results": {"notes": ["Within 1.5 eV of the Fermi level the density of states, per eV and atom and averaged over about 0.1 eV, is highest (0.58) at −1.30 eV. Within 1.5 eV of the Fermi level it is lowest (0.19) at +1.05 eV.", "The remaining notes are on the crystal's structure and ground state.", "Another structure of this formula, one built by analogy with a form of UIrSi, in space group Pmn2_1, lies 69 meV per atom below the crystal."]}, "run_times": {"this_property": ["Our DFT code, r²SCAN single point with density of states (9 atoms, 360 k-points, 2,736-point k-mesh for the density of states): 24 s on 16 vCPUs (AMD EPYC)."]}}